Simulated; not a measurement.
{"formula": "NbS2", "space_group": "R3m", "property": "pair of antisites", "of": {"defect": "Nb and S on each other's sites", "charge": 0}, "method": {"name": "r²SCAN+rVV10 supercell, relaxed in a fixed cell", "program": "dft", "known_error": "It wasn't checked against measurement; in seven tests a larger cell changed it by up to 0.34 eV, and may change it by more where the two atoms aren't neighbours or leave their sites."}, "notes": ["Only the neutral defect was calculated, though in a crystal with a gap a charged one may cost less.", "An element's sites are numbered in the order in which the structure lists them.", "The remaining notes are on the crystal's structure and ground state.", "r²SCAN+rVV10 can choose the wrong magnetic order, or give one to a crystal that really has none."], "caution": "The crystal's structure or ground state is in some doubt; see the notes after the results.", "values": {"energy_to_exchange_two_nearby_atoms_eV": null}, "structure": {"cell": {"a": 3.34, "c": 18.384}, "sites": [["Nb", "3a", 0, 0, 0], ["S", "3a", 0, 0, 0.2487], ["S", "3a", 0, 0, 0.4183]], "relaxed_in": "r²SCAN+rVV10", "starting_structure": "a calculated one from the Materials Project"}, "ground_state": {"method": "r²SCAN+rVV10", "program": "dft", "energy_above_hull_meV_per_atom": 0, "magnetic_order": "antiferromagnetic"}, "notes_on_the_results": {"notes": ["Its energy isn't settled. It changes the moments of atoms over 5.3 Å away by up to 0.4 μB, so the supercell has left the crystal's magnetic state. In a supercell of 60 atoms that repeats every 10.4 Å, the calculation gave 4.43 eV for the exchange of Nb–S2 (5.33 Å). Relaxed again without the swap, the supercell stays 0.10 eV above the undistorted crystal, so the swap is set against the undistorted one, with only 0.05 eV taken off for that. The cell's net moment changed by 2.29 μB. A lone swap's energy in this crystal may be very different, so nothing here counts as a value. A learned potential (PET-OMat) gave DFT its first guess.", "The remaining notes are on the crystal's structure and ground state.", "In its magnetic order, a distortion shifts atoms by up to 0.01 Å, which is averaged out in the structure that is given.", "Calculated moments can open a gap as narrow as this crystal's in one that is really a metal, as r²SCAN's do in TaSe₂, though a real gap may also be wider."]}, "run_times": {"this_property": ["The learned potential PET-OMat, relaxations of a supercell with an antisite pair, 2 runs (60 atoms): 98 s (10 defect positions) and 2.0 min (8 defect positions) on 16 vCPUs.", "r²SCAN+rVV10 relaxation in a fixed cell, 8 runs (60 atoms, 8 k-points, spin-polarised): from 8.8 min (8 steps) to 42 min (25 steps) on 16 vCPUs (AMD EPYC), summing to 2.8 h.", "r²SCAN+rVV10 relaxation in a fixed cell, 3 runs (60 atoms, 8 k-points, spin-polarised): from 17 min (8 steps) to 28 min (7 steps) on 32 vCPUs (AMD EPYC), summing to 71 min.", "r²SCAN+rVV10 single point, 34 runs (spin-polarised): from 22 s (12 atoms, 180 k-points) to 43 min (60 atoms, 8 k-points) on 16 vCPUs, summing to 6.4 h.", "r²SCAN+rVV10 single point (12 atoms, 40 k-points, spin-polarised): 41 s on 4 vCPUs (AMD EPYC).", "r²SCAN+rVV10 relaxation in a fixed cell, with its SCF unconverged, 3 runs (60 atoms, 8 k-points, spin-polarised): from 7.5 min to 16 min (1 step) on 16 vCPUs (AMD EPYC), summing to 37 min.", "Together these used 196 vCPU-hours.", "Its runs, timed or not, include those on the perfect crystal."]}}